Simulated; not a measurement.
{"formula": "Zn3BeTe4", "space_group": "P-43m", "property": "refractive index and optical absorption", "method": {"name": "r²SCAN+rVV10 by independent particles, moved to HSE06's gap, without excitons, local fields, phonons or spin–orbit coupling", "program": "dft", "known_error": "In our tests on 54 crystals with direct gaps over 1.2 eV, it missed the refractive index measured below the gap by 3% on average, while Abbe numbers were about a quarter too high, and absorption near the edge was often only half the measured."}, "notes": ["The onsets share the error of HSE06's gap. In our tests on 150 semiconductors to which it gave 1 to 4 eV, HSE06 missed the measured gap by 0.3 eV on average, and was up to about 1 eV too narrow in ionic ones.", "The remaining notes are on the crystal's structure and ground state.", "The gap in r²SCAN+rVV10 is typically 20 to 30% too narrow, by our tests.", "With spin–orbit coupling a gap in r²SCAN+rVV10 is usually too narrow, so it needn't be nearer the real one than the gap without."], "caution": "Some of these results are doubtful; see the notes after them.", "structure": {"cell": {"a": 5.973}, "sites": [["Zn", "3c", 0, 0.5, 0.5], ["Be", "1a", 0, 0, 0], ["Te", "4e", 0.2393, 0.2393, 0.2393]], "relaxed_in": "r²SCAN+rVV10", "starting_structure": "a calculated one, made by putting other elements into a structure from the Materials Project or the Crystallography Open Database and relaxing it with the learned potential PET-OMat"}, "values": {"refractive_index_at_long_wavelengths": 2.7, "electronic_permittivity": 7.26, "refractive_index_at_589_nm": 2.91, "abbe_number": 9.7, "onset_of_direct_absorption_at_1_per_μm_eV": 2.86, "onset_above_band_gap_eV": 0.08, "onset_of_direct_absorption_at_10_per_μm_eV": 3.58, "direct_absorption_at_589_nm_per_μm": 0, "efficiency_of_an_ideal_solar_cell_0.5_μm_thick_by_direct_absorption_percent": 6.0}, "ground_state": {"method": "r²SCAN+rVV10", "program": "dft", "energy_above_hull_meV_per_atom": 12, "magnetic_order": "none"}, "notes_on_the_results": {"notes": ["Every transition is moved up by 0.49 eV, which makes the least direct gap 2.81 eV, as in HSE06. The band gap in HSE06 is 2.78 eV, and without phonons nothing is absorbed between the two.", "The transition across r²SCAN+rVV10's least direct gap, at Γ, is allowed: its Kane energy 2|p|²/m is 5.1 eV, as a mean over polarisations. Several states lie at each end, and the Kane energy is summed over those at one end.", "Up to 10 eV, the mean ε₂, smoothed, has a peak of 23 at 5.3 eV.", "Sunlight (AM1.5G) offers 3.3 mA/cm² above the band gap of 2.78 eV, of which a film 500 nm thick on a mirror, with no reflection at its front, absorbs 2.6. With only the radiative loss of a perfect absorber with that gap, a film's efficiency would be 6.0%.", "Spin–orbit coupling, which is left out, narrows the least direct gap by 0.31 eV, and may move the onsets by as much. The Abbe number would be lower, with the edge so near to blue light. A solar cell's efficiency could be far from this one."]}, "run_times": {"this_property": ["HSE06 single point (8 atoms, 54 k-points): 10 s on 16 vCPUs (AMD EPYC).", "r²SCAN+rVV10 single point with independent-particle optics, 2 runs (8 atoms, 5×5×5 k-mesh): 9 s (1 k-point for the optics, 15 empty bands) and 57 s (39 empty bands) on 4 vCPUs (AMD EPYC).", "Together these used 7.1 vCPU-minutes."]}}